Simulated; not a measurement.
{"formula": "Ti3VIr2", "space_group": "P-3m1", "property": "optical response and colour of a metal", "method": {"name": "r²SCAN", "program": "dft", "known_error": "In our tests on 21 metals, its reflectance near 633 nm missed the measured one by 4 percentage points in the median, but by 19 to 28 in copper, TiN and AuAl₂, and in an earlier test by 38 in VN."}, "notes": ["The spectrum is that of independent particles, without local fields or spin–orbit coupling. The free electrons' damping isn't calculated, but taken as 0.1 eV. The transitions between bands are smeared by 0.1 eV, and their lifetimes, which would smooth peaks and dips, are left out.", "A reflectance is a flat surface's at normal incidence, and the colour is that of its mirror reflection in daylight. They and ε are means over polarisations. The film is free-standing and has that mean ε, and the sunlight is AM1.5G. The sphere is far smaller than the wavelength, and a value for a range is a mean over photon energy.", "These are the figures of the magnetic order that is given, and can change much with that order. The plasma energy and colour can be far off if the moments are false.", "The lowest plasmon is taken as the first energy at which ε₁ rises through zero with an ε₂ under 2, or under 5 if that zero is sharp. The strongest peak of energy loss can lie far higher. Over 8 eV ε₁ often grazes zero, so the plasmon can be many eV wide, and another zero could have counted. Its energy hasn't been tested against measurement.", "The remaining notes are on the crystal's structure and ground state.", "r²SCAN can give a metal moments that are too large, or that the real one lacks, and can choose the wrong order."], "structure": {"cell": {"a": 4.384, "c": 5.315}, "sites": [["Ti", "1a", 0, 0, 0], ["Ti", "2d", "1/3", "2/3", 0.3365], ["V", "1b", 0, 0, 0.5], ["Ir", "2d", "1/3", "2/3", 0.8302]], "relaxed_in": "r²SCAN", "starting_structure": "a guess, made by putting other elements into another crystal's structure, and relaxing or resizing it with learned potentials"}, "values": {"unscreened_plasma_energy_of_free_electrons_eV": 3.41, "polarisation_of_plasmon_and_onset": "none, as they are those of the mean ε", "lowest_plasmon_eV": 13.91, "interband_onset_eV": null, "reflectance_percent": {"450 nm": 59, "550 nm": 60, "633 nm": 60, "650 nm": 59}, "permittivity_at_633_nm": {"ε1": 8.7, "ε2": 36}, "interband_ε2": {"0.5 eV": 39, "0.75 eV": 32, "1 eV": 35, "1.25 eV": 34, "1.5 eV": 35, "2 eV": 35, "3 eV": 19, "5 eV": 14}, "colour_CIELAB": {"L*": 82, "a*": 0, "b*": 1, "C*": 1}, "sunlight_absorbed_by_an_opaque_piece_percent": 41, "daylight_through_a_10_nm_film_percent": 13, "width_of_hyperbolic_range_eV": 0.0, "absorption_of_a_small_sphere_in_water_um2_per_um3": {"400 to 700 nm": 9.7, "700 to 1350 nm": 3.1}, "mean_interband_ε2_from_800_to_2500_nm": 34}, "ground_state": {"method": "r²SCAN", "program": "dft", "energy_above_hull_meV_per_atom": 0, "magnetic_order": "ferromagnetic"}, "notes_on_the_results": {"notes": ["The mean ε₁ first rises through zero at 0.59 eV, but with an ε₂ of 36 that is too damped to count as a plasmon. The lowest zero that is sharp, or has little loss, is the plasmon at 13.91 eV.", "Up to 8 eV, the mean ε₂ of the transitions between bands has a local peak of 21 at 4.0 eV. It is already over 1 at 0.3 eV, the lowest energy that is looked at, so no onset is given. A clear window, in which it stays under 1 just above the plasmon, is looked for only where the plasmon lies under 5 eV.", "At 633 nm, depending on the polarisation, it reflects 58% across c and 62% along c, a contrast of 4 points.", "The absorption of a small sphere of it in water has no strong, clear peak between 0.5 and 5 eV, but rises to 39 μm² per μm³ by 5 eV. The sphere's plasmon needs ε₁ near −3.5 and a small ε₂.", "From 2.07 eV to 2.57 eV, ε₁ is negative for one polarisation and positive for another, and that is the widest of several such stretches. But to count as hyperbolic it has to be larger in size than ε₂ in both, and no such range is 0.05 eV wide. Within that stretch it comes nearest at 2.24 eV, where ε is 5.8 + 32i across c and −2.9 + 30i along c."]}, "run_times": {"this_property": ["r²SCAN single point with independent-particle optics (6 atoms, 1,152 k-points, 58 empty bands, spin-polarised): 38 min on 4 vCPUs (AMD EPYC)."]}}